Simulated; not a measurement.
{"material": "amorphous Sn₆Se₉₄", "nominal_atomic_percent": {"Se": 94.0, "Sn": 6.0}, "how_its_cells_were_made": "A learned potential (a NEP) cooled 6 melts of about 100 atoms (starting temperature 1200 K) at 0.7 K/ps, under 0.3 GPa, and another, PET-MAD, annealed them. VASP, in r²SCAN+rVV10 without spin, then relaxed each glass's atoms and volume at 0 K. The melts were cooled under a load, which was chosen to bring six trial glasses near their measured densities. So fast a quench leaves more disorder than a real glass has, and the composition may really crystallise or unmix.", "cell": "Number 6 of 6. One cell's values scatter about the glass's.", "atoms_in_the_cell": {"Se": 94, "Sn": 6}, "structure": {"method": "A learned potential's quench, last relaxed in r²SCAN+rVV10 by our DFT code.", "cubic_cell_side_angstrom": 14.69, "positions_angstrom": {"Se": [[1.69, 9.97, 1.02], [2.14, 1.59, 3.03], [4.3, 13.83, 13.3], [11.57, 7.85, 12.98], [8.02, 11.56, 11.64], [6.96, 6.43, 5.65], [5.9, 9.03, 13.65], [9.04, 1.95, 10.35], [8.57, 11.99, 7.69], [0.74, 2.74, 1.55], [12.36, 0.91, 2.52], [7.35, 10.89, 13.78], [14.45, 13.39, 3.77], [5.84, 2.91, 3.16], [12.97, 12.84, 7.63], [9.95, 1.13, 14.19], [2.99, 11.3, 2.49], [1.09, 2.72, 7.74], [14.62, 4.84, 2.29], [2.42, 2.06, 13.53], [11.66, 14.58, 0.55], [0.78, 11.41, 4.84], [9.9, 13.91, 7.67], [3.2, 12.57, 10.75], [6.12, 4.37, 8.72], [6.65, 12.35, 6.28], [2.06, 6.08, 9.58], [13.5, 5.19, 9.63], [4.68, 12.41, 8.92], [2.51, 7.76, 1.02], [1.58, 6.46, 2.81], [0.85, 9.79, 8.72], [0.76, 0.58, 4.69], [10.83, 3.07, 11.44], [4.46, 1.2, 7.41], [3.83, 9.68, 12.75], [10.6, 2.97, 5.76], [9.53, 9.98, 10.79], [4.12, 9.25, 10.44], [5.7, 14.54, 8.85], [11.4, 14.18, 4.2], [12.92, 3.34, 5.57], [7.87, 0.92, 5.51], [11.24, 8.56, 7.84], [1.19, 3.34, 12.05], [4.23, 6.93, 10.14], [7.18, 4.32, 6.63], [4.0, 4.19, 0.63], [7.79, 5.05, 10.23], [14.34, 12.59, 0.28], [8.14, 8.69, 9.41], [5.05, 11.93, 1.5], [11.36, 9.84, 14.18], [14.08, 1.58, 8.99], [11.89, 6.93, 1.84], [0.45, 9.14, 12.36], [12.92, 14.27, 12.07], [9.18, 5.44, 13.86], [11.15, 10.83, 5.02], [12.95, 12.14, 11.02], [10.79, 6.55, 6.69], [11.33, 5.16, 10.49], [9.09, 14.09, 4.08], [7.83, 10.47, 3.2], [0.22, 14.18, 13.28], [7.85, 0.31, 0.3], [7.31, 4.06, 13.77], [0.06, 7.03, 6.03], [12.98, 6.64, 14.48], [7.2, 7.19, 10.98], [3.92, 5.37, 13.25], [13.08, 0.47, 7.17], [13.27, 8.51, 2.94], [1.63, 5.55, 12.94], [3.68, 8.46, 4.43], [1.59, 14.11, 9.95], [9.99, 3.27, 2.11], [4.48, 1.29, 12.51], [8.16, 6.91, 2.52], [12.4, 10.68, 2.99], [2.36, 12.27, 6.3], [6.45, 10.37, 5.12], [9.32, 8.68, 3.56], [9.66, 4.4, 4.14], [3.32, 4.5, 5.56], [4.87, 14.19, 0.97], [13.98, 9.06, 10.28], [9.81, 14.46, 9.99], [8.42, 7.41, 0.19], [5.97, 0.78, 4.18], [3.15, 2.59, 8.82], [5.5, 5.69, 1.74], [12.69, 9.87, 6.56], [3.79, 8.42, 6.79]], "Sn": [[2.31, 6.35, 7.05], [0.69, 12.35, 8.31], [4.78, 6.13, 4.22], [13.5, 10.91, 13.21], [7.62, 2.68, 1.28], [13.06, 5.44, 7.08]]}}, "density": {"method": "The volume that VASP's r²SCAN+rVV10 gave after the learned potential's quench.", "known_error": "It was about 4% under the measured density in 32 chalcogenide glasses and films.", "g_per_cm3": 4.26}, "thermal_conductivity": {"method": "Calculated by the harmonic theory of Allen and Feldman, in r²SCAN+rVV10 without spin, by our plane-wave PAW DFT code. That relaxed the cell's atoms again at its volume, to 0.003 eV/Å, and found its force constants by perturbation theory, at 300 eV and Γ. They were interpolated to 4×4×4 wavevectors, with the long-ranged forces of the Born charges. A mode's diffusivity sums its couplings to the others by the heat flux, and we gave that sum's delta function a Gaussian's standard deviation of 0.33 meV, which is four spacings of the lower half of the modes. The modes have Bose–Einstein statistics, and the structure is frozen at every temperature. Anharmonicity, the long free paths of sound waves, any electrons' heat and a film's interfaces are left out.", "known_error": "It usually reads low, and it failed its check on changes. For about 35 chalcogenide glasses and films at room temperature, it gave a median of about 0.75 of the measured value, and 0.6 to 1.15 for eight in ten. Most bulk selenides read about 0.7, as did Ge₂Sb₂Te₅, the best-measured film, while one laboratory's films and two Te-rich glasses mostly read high. It followed the changes among bulk Ge–Ga–Se glasses, but among like tellurides it did worse than assuming none. Other temperatures are unchecked, and many such glasses soften or crystallise below 600 K.", "cautions": ["Some of these results are doubtful; see the notes after them."], "at_300_k_w_per_m_k": 0.123, "along_x_y_and_z_at_300_k_w_per_m_k": [0.117, 0.138, 0.113], "by_temperature_w_per_m_k": {"100 K": 0.114, "150 K": 0.119, "200 K": 0.121, "250 K": 0.122, "300 K": 0.123, "400 K": 0.124, "500 K": 0.124, "600 K": 0.124}, "notes_on_the_results": {"cautions": ["In this cell, some interpolated modes away from Γ are imaginary, and are left out."]}}, "dielectric_response": {"method": "Perturbation theory in r²SCAN+rVV10 by our DFT code, on one shifted k-point, with the ions' part from the harmonic modes at Γ. One soft mode can dominate that part in a cell.", "known_error": "These weren't checked against measurements, and defect levels in a quenched cell's gap can inflate them. In 99 chalcogenide cells the electronic constant was a median 6% above that of a method in VASP, and the static one 9%.", "electronic_dielectric_constant": 7.4, "static_dielectric_constant": 9.34, "mean_born_charges_e": {"Se": -0.18, "Sn": 2.75}}, "run_times": ["r²SCAN+rVV10 relaxation, perturbation theory with a field and Allen–Feldman sums in our DFT code (100 atoms): 1,208 s on 16 vCPUs (AMD EPYC)."]}